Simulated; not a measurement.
{"formula": "Sc2MgS", "space_group": "R3m", "property": "orbital make-up of the electronic states", "method": {"name": "r²SCAN, with Löwdin's projections of the states", "program": "our DFT code", "known_error": "In our tests on 61 crystals, our DFT code and VASP agreed within 0.05 eV on a centre and 1 point on a share nine times in ten, but another choice of orbitals often changes a share by 10 to 60% of itself, and typically moves a centre by 0.1 eV, or by 0.3 for an early metal's d and 0.7 for a metal's p."}, "notes": ["Our DFT code projects the states on free atoms' orbitals, made orthogonal by Löwdin's method, and our own script averages over energy, so counts and shares are approximate.", "A shell's centre is the mean energy of the middle 80% of its filled states, over all its element's atoms, and its marks are the means around their 10% and 90% points. Its count includes its share of the bonds, so a formally empty shell has one too.", "Energies are from the Fermi level, and states are counted down to −17 eV. A shell may have gaps between its marks, so its centre is a mean and needn't be a level. Weight in a distant band can pull a mark far out, and the centre too.", "Densities of states are of both spins, and are converged to about 5%, except beside narrow peaks and in dips. Those at the Fermi level are averaged over about 0.1 eV, so beside a steep edge they take in its tail.", "The rest of the states lies in shells that aren't named, such as most elements' outer s, or in no orbital, as between the atoms. Most metals' empty p shells aren't projected on, so their neighbours' counts and shares take in part of that weight.", "The d shell of Sc is wide enough to take in part of the neighbours' states, so its weight in the filled states and at the Fermi level can be too high."], "caution": "The crystal's structure or ground state is in some doubt; see the notes after the results.", "structure": {"cell": {"a": 3.516, "c": 24.49}, "sites": [["Sc", "3a", 0, 0, 0], ["Sc", "3a", 0, 0, 0.2109], ["Mg", "3a", 0, 0, 0.4375], ["S", "3a", 0, 0, 0.6059]], "relaxed_in": "r²SCAN", "starting_structure": "a calculated one from the Alexandria database"}, "values": {"filled_shells": {"Sc 3d": {"electrons_per_atom": 2.0, "centre_eV": -1.88, "lower_mark_eV": -7.0, "upper_mark_eV": -0.2}, "S 3p": {"electrons_per_atom": 4.7, "centre_eV": -5.43, "lower_mark_eV": -6.6, "upper_mark_eV": -4.2}}, "states_at_the_fermi_level_per_eV_per_atom": 0.75, "mean_states_per_eV_per_atom_in_ranges_from_the_fermi_level": {"−1.5 to 0 eV": 0.67, "−0.3 to 0 eV": 1.04, "0 to 0.3 eV": 0.71, "0 to 1.5 eV": 0.71}, "shares_at_the_fermi_level_percent": {"Sc 3d": 74, "S 3p": 2, "the rest": 24}, "states_at_the_fermi_level_per_eV_per_atom_of_its_element": {"Sc 3d": 1.11, "S 3p": 0.062}}, "ground_state": {"method": "r²SCAN", "program": "our DFT code", "energy_above_hull_meV_per_atom": 77, "magnetic_order": "antiferromagnetic", "kind_of_order_is_decided_in_this_method": false}, "notes_on_the_results": {"notes": ["Within 1.5 eV of the Fermi level the density of states, per eV and atom and averaged over about 0.1 eV, is highest (1.12) at −0.20 eV. It stays above half of that from −0.62 to +0.53 eV. Within 1.5 eV of the Fermi level it is lowest (0.28) at the lower end of that range.", "The remaining notes are on the crystal's structure and ground state.", "Another structure of this formula, one from Alexandria in space group R-3m, lies 40 meV per atom below the crystal.", "The magnetic order is undecided, since the lowest states are too close to rank with confidence. DFT often gives a metal weak moments that the real one lacks, so this one's may not be real."]}, "run_times": {"this_property": ["Our DFT code, r²SCAN single point with density of states (8 atoms, 12×12×12 k-mesh, 22×22×22 k-mesh for the density of states, spin-polarised): 5.3 min on 16 vCPUs (Intel Xeon)."]}}